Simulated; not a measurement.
{"formula": "CrO2", "space_group": "P4_2/mnm", "property": "Bader charges", "method": {"name": "r²SCAN+U (U = 1 eV on Cr), with Bader's analysis of the density", "program": "our DFT code", "known_error": "In our tests on over 100 crystals, our DFT code's and VASP's mean charges of an element differed by 0.01 e in the median, and by about 0.3 e at most, in perchlorates, where our DFT code's match a calculation with all the electrons."}, "notes": ["A Bader charge is not an oxidation state: in a salt it's usually smaller, and in an alloy it also counts how the atoms share the space.", "Our own script averages the atoms' charges, and gives any maximum of the density on a bond between two like atoms of a non-metal or metalloid to those atoms.", "Electrons between the atoms, as in an electride, count as an atom's unless the density has a maximum there.", "The remaining notes are on the crystal's structure and ground state.", "r²SCAN+U can choose the wrong magnetic order, or give one to a crystal that really has none."], "caution": "The crystal's structure or ground state is in some doubt; see the notes after the results.", "values": {"mean_charges_e": {"Cr": 2.09, "O": -1.04}, "mean_basin_volumes_Å3": {"Cr": 6.8, "O": 10.8}}, "structure": {"cell": {"a": 4.41, "c": 2.925}, "sites": [["Cr", "2a", 0, 0, 0], ["O", "4f", 0.3025, 0.3025, 0]], "relaxed_in": "r²SCAN+U (U = 1 eV on Cr)", "starting_structure": "a calculated one from the Open Quantum Materials Database"}, "ground_state": {"method": "r²SCAN+U", "program": "our DFT code", "energy_above_hull_meV_per_atom": 0, "magnetic_order": "ferromagnetic"}, "notes_on_the_results": {"notes": ["The remaining notes are on the crystal's structure and ground state.", "The crystal's relaxation began in space group Pnnm with 6 atoms in the primitive cell, and ended within 0.03 Å of the higher symmetry of space group P4_2/mnm.", "The crystal comes out as a metal with its U, which suits insulators: a U favours moments, and an order of charges or orbitals that would open a gap can be missed."]}, "run_times": {"this_property": ["Our DFT code, r²SCAN+U single point with Bader charges (6 atoms, 1,536 k-points, spin-polarised): 32 s on 4 vCPUs (Intel Xeon)."]}}